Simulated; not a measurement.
{"formula": "La2Co7", "space_group": "R-3m", "property": "Bader charges", "method": {"name": "r²SCAN, with Bader's analysis of the density", "program": "our DFT code", "known_error": "In our tests on over 100 crystals, our DFT code's and VASP's mean charges of an element differed by 0.01 e in the median, and by about 0.3 e at most, in perchlorates, where our DFT code's match a calculation with all the electrons."}, "notes": ["Sites are numbered by element in the order of the structure's list, and are given only where an element's atoms differ by 0.05 e or more.", "A Bader charge is not an oxidation state: in a salt it's usually smaller, and in an alloy it also counts how the atoms share the space.", "Our own script averages the atoms' charges, and gives any maximum of the density on a bond between two like atoms of a non-metal or metalloid to those atoms.", "Electrons between the atoms, as in an electride, count as an atom's unless the density has a maximum there.", "The remaining notes are on the crystal's structure and ground state.", "r²SCAN puts the magnetic metals Cr, Fe and Co too low in energy beside many of their compounds, so one that has been made can seem unstable, most of all where that element is among its competing phases.", "r²SCAN can give a metal moments that are too large, or that the real one lacks, and can choose the wrong order."], "values": {"mean_charges_e": {"La": 1.26, "Co": -0.36}, "charges_of_unlike_sites_e": {"La1": 1.12, "La2": 1.4, "Co1": -0.55, "Co2": -0.27, "Co3": -0.27, "Co4": -0.31, "Co5": -0.41}, "mean_basin_volumes_Å3": {"La": 19.9, "Co": 14.2}}, "structure": {"cell": {"a": 5.161, "c": 36.141}, "sites": [["La", "6c", 0, 0, 0.3497], ["La", "6c", 0, 0, 0.4489], ["Co", "3a", 0, 0, 0], ["Co", "6c", 0, 0, 0.1169], ["Co", "6c", 0, 0, 0.2249], ["Co", "9d", 0.5, 0, 0.5], ["Co", "18h", 0.1568, 0.8432, 0.9397]], "relaxed_in": "r²SCAN", "starting_structure": "a calculated one from the Materials Project"}, "ground_state": {"method": "r²SCAN", "program": "our DFT code", "energy_above_hull_meV_per_atom": 91, "magnetic_order": "ferromagnetic"}, "run_times": {"this_property": ["Our DFT code, r²SCAN single point with Bader charges (18 atoms, 392 k-points, spin-polarised): 87 s on 16 vCPUs (AMD EPYC)."]}}